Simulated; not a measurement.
{"formula": "K3Rh2Cl9", "space_group": "P6_3/mmc", "property": "spin–orbit splittings at the band edges", "method": {"name": "r²SCAN with spin–orbit coupling", "program": "dft", "known_error": "In our tests on 11 semiconductors with no atom heavier than tellurium, r²SCAN's split-off energies were typically 5% under the measured ones (in Carrier and Wei, arXiv:cond-mat/0403409), while its gaps are usually too narrow, and its spin splittings have had only one test against measurement (Sakano et al., arXiv:1205.3005)."}, "notes": ["The bands, and so the gap, were made self-consistent with spin–orbit coupling, with no atom moved.", "The crystal has an inversion, which with time reversal keeps every level twofold, so no band's spins are split.", "The remaining notes are on the crystal's structure and ground state.", "In our tests on compounds of Rh, Ir, Pd, Pt or Au with oxygen or a halogen, the gap in r²SCAN+rVV10 was typically 30 to 50% narrower than HSE06's, which may itself be too wide."], "structure": {"cell": {"a": 6.757, "c": 17.454}, "sites": [["K", "2b", 0, 0, 0.25], ["K", "4f", "1/3", "2/3", 0.0635], ["Rh", "4f", "1/3", "2/3", 0.6629], ["Cl", "6h", 0.5075, 0.015, 0.25], ["Cl", "12k", 0.1714, 0.3428, 0.5884]], "relaxed_in": "r²SCAN+rVV10", "starting_structure": "a guess, made by putting other elements into another crystal's structure, and relaxing or resizing it with learned potentials"}, "values": {"r²SCAN_gap_without_the_coupling_eV": 1.62, "r²SCAN_gap_with_the_coupling_eV": 1.56, "valence_top_at": "M", "conduction_bottom_at": "M", "valence_spin_splitting_meV": 0, "valence_spin_splitting_coefficient_α_eV_Å": 0, "conduction_spin_splitting_meV": 0, "conduction_spin_splitting_coefficient_α_eV_Å": 0}, "ground_state": {"method": "r²SCAN+rVV10", "program": "dft", "energy_above_hull_meV_per_atom": 2, "magnetic_order": "none"}, "notes_on_the_results": {"notes": ["Without the coupling, neither edge is a threefold level that lies clear of the other bands, so no split-off energy is given.", "The remaining notes are on the crystal's structure and ground state.", "The crystal's relaxation began in space group P6_3/m with 28 atoms in the primitive cell, and ended within 0.03 Å of the higher symmetry of space group P6_3/mmc."]}, "run_times": {"this_property": ["r²SCAN single point (28 atoms, 32 k-points): 42 s on 4 vCPUs (Intel Xeon).", "r²SCAN single point (28 atoms, 108 k-points): 29 s on 16 vCPUs (Intel Xeon).", "r²SCAN single point with band energies, 2 runs (28 atoms, 32 k-points): 12 s (bands at 7 k-points) and 14 s (bands at 30 k-points) on 16 vCPUs (Intel Xeon).", "r²SCAN+SOC single point with band energies (28 atoms, 32 k-points, with a search for the band edges over many further k-points): 31 s on 16 vCPUs (Intel Xeon).", "Together these used 26 vCPU-minutes."]}}